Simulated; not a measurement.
{"formula": "CrSn(BO3)2", "space_group": "P-1", "property": "magnetic ground state among collinear orders", "method": {"name": "r²SCAN+U (U = 1 eV on Cr)", "program": "dft", "known_error": "On oxides and halides with a U in our tests, it told rightly whether a magnet has a net moment or is an antiferromagnet in 158 of 184, missed measured ordered moments by 0.3 μB on average, and gave an order to 10 of 11 that really have none. Its competing phases and elements may have used any of our builds. Put on one zero, their energies agreed within 0.13 meV per atom in nine of ten, but about one magnetic run in fifty ended in another state."}, "notes": ["The moments are spins alone, and a site's is that within a sphere whose radius is about 0.4 of its atom's shortest bond.", "The values with spin–orbit coupling rest on a further run, with no atom moved and the spins started along c. All the others leave it out.", "In our tests on oxides, the gap in r²SCAN with a U missed measured ones by 0.5 eV on average, and was about as often too wide as too narrow."], "caution": "Some of these results are doubtful; see the notes after them.", "values": {"magnetic_order": "antiferromagnetic", "kind_of_order_is_decided_in_this_method": true, "net_moment_μB_per_formula_unit": 0.0, "site_moments_μB": {"Cr": [3.2, -3.2]}, "with_spin_orbit": {"sizes_of_spin_moments_μB": {"Cr": 3.2}}, "without_it_on_the_same_k_points": {"sizes_of_spin_moments_μB": {"Cr": 3.2}}, "list_of_orders": [{"order": "the ground state's order (spins opposed in all of the Cr–Cr pairs at 4.73 Å, none at 4.74 Å and none at 5.62 Å)", "energy_meV_per_magnetic_atom": -1.4}, {"order": "spins opposed in all of the Cr–Cr pairs at 4.73 Å, none at 4.74 Å and all at 5.62 Å", "energy_meV_per_magnetic_atom": -0.9}, {"order": "spins opposed in none of the Cr–Cr pairs at 4.73 Å, all at 4.74 Å and none at 5.62 Å", "energy_meV_per_magnetic_atom": -0.8}, {"order": "spins opposed in none of the Cr–Cr pairs at 4.73 Å, all at 4.74 Å and all at 5.62 Å", "energy_meV_per_magnetic_atom": -0.6}, {"order": "parallel spins", "energy_meV_per_magnetic_atom": 0}]}, "structure": {"cell": {"a": 4.73, "b": 4.745, "c": 5.622, "alpha": 88.69, "beta": 67.62, "gamma": 61.85}, "sites": [["Cr", "1a", 0, 0, 0], ["Sn", "1g", 0, 0.5, 0.5], ["B", "2i", 0.4721, 0.7772, 0.2637], ["O", "2i", 0.1997, 0.0649, 0.2536], ["O", "2i", 0.2283, 0.2331, 0.742], ["O", "2i", 0.45, 0.5008, 0.2734]], "relaxed_in": "r²SCAN+U (U = 1 eV on Cr)", "starting_structure": "a calculated one from the Alexandria database"}, "ground_state": {"method": "r²SCAN+U", "program": "dft", "energy_above_hull_meV_per_atom": 82}, "notes_on_the_results": {"notes": ["By their coarse meshes of k-points, the list's energies can be several meV off.", "Spins are opposed in all of the Cr–Cr pairs at 4.73 Å and in none at 4.74 Å. The spins form alternating (100) layers, 3.8 Å apart.", "This is the lowest state found from eight collinear starts. The list's distances and energies, per Cr, are from rougher runs with fewer k-points, on the structure relaxed from parallel spins. With the full k-points, and relaxed only where that promised a gain, this state lies 1.4 meV per Cr below parallel spins. Relaxing this order promised next to no gain, so its structure is the one to which the parallel start relaxed. The list leaves out further states, from −0.5 up.", "The electrons with a U may settle in several states, and this is the lowest that a search found in this cell."]}}